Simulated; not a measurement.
{"formula": "Ni2PdPt", "space_group": "P4/mmm", "property": "magnetic ground state among collinear orders", "method": {"name": "r²SCAN", "program": "dft", "known_error": "On metals of V to Ni other than oxides and halides in our tests, it told rightly whether a magnet has a net moment or is an antiferromagnet in 82 of 96, made strong magnets' net moments 14% too large on average, and gave moments to 13 of 22 that have no magnetic order. Its competing phases and elements may have used any of our builds. Put on one zero, their energies agreed within 0.13 meV per atom in nine of ten, but about one magnetic run in fifty ended in another state."}, "notes": ["The moments are spins alone, and a site's is that within a sphere whose radius is about 0.4 of its atom's shortest bond.", "The values with spin–orbit coupling rest on a further run, with no atom moved and the spins started along c. All the others leave it out.", "Moments that are too large can reverse the polarisation's sign, as they do in iron.", "In our tests r²SCAN made most magnetic metals' net moments too large, a few by over half. A weak moment can be several times too large, and even a large one may not be real."], "caution": "Some of these results are doubtful; see the notes after them.", "structure": {"cell": {"a": 3.826, "c": 3.553}, "sites": [["Ni", "2e", 0, 0.5, 0.5], ["Pd", "1a", 0, 0, 0], ["Pt", "1c", 0.5, 0.5, 0]], "relaxed_in": "r²SCAN", "starting_structure": "a calculated one from the Alexandria database"}, "values": {"magnetic_order": "ferromagnetic", "kind_of_order_is_decided_in_this_method": true, "net_moment_μB_per_formula_unit": 2.5, "magnetisation_T": 0.56, "site_moments_μB": {"Ni": 0.95, "Pd": 0.37, "Pt": 0.4}, "spin_polarisation_at_fermi_level_percent": -71, "with_spin_orbit": {"sizes_of_spin_moments_μB": {"Ni": 0.94, "Pd": 0.36, "Pt": 0.39}, "net_spin_moment_μB_per_formula_unit": 2.48}, "without_it_on_the_same_k_points": {"sizes_of_spin_moments_μB": {"Ni": 0.96, "Pd": 0.38, "Pt": 0.4}, "net_spin_moment_μB_per_formula_unit": 2.54}, "list_of_orders": [{"order": "parallel spins", "energy_meV_per_magnetic_atom": 0}, {"order": "spins opposed in all of the Ni–Ni pairs at 2.71 Å and all at 3.55 Å (no moment on Pd and no moment on Pt)", "energy_meV_per_magnetic_atom": 46}, {"order": "spins opposed in none of the Ni–Ni pairs at 2.71 Å and all at 3.55 Å (no moment on Pd and no moment on Pt)", "energy_meV_per_magnetic_atom": 60}, {"order": "spins opposed in half of the Ni–Ni pairs at 2.71 Å and none at 3.55 Å (no moment on Pd and no moment on Pt)", "energy_meV_per_magnetic_atom": 72}]}, "ground_state": {"method": "r²SCAN", "program": "dft", "energy_above_hull_meV_per_atom": 31}, "notes_on_the_results": {"notes": ["By their coarse meshes of k-points, the list's energies can be several meV off.", "The polarisation is averaged over about 0.1 eV, and is negative since it favours the minority spin.", "This is the lowest state found from 14 collinear starts. The list's distances and energies, per Ni, are from rougher runs with fewer k-points, on the structure relaxed from parallel spins. With the full k-points, and relaxed only where that promised a gain, the best other state lies 43 meV per Ni higher. The list leaves out further states, from +79 up."]}}